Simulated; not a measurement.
{"formula": "Sn2SeS3", "space_group": "Pm", "property": "Seebeck coefficient against doping and temperature", "of": {"carriers": "holes"}, "method": {"name": "Boltzmann equation at a constant relaxation time, on HSE06's bands with spin–orbit coupling, as our own script fitted them to its levels and r²SCAN's", "program": "The DFT code and BoltzTraP2 26.3.1", "known_error": "In our only tests with gaps over 1 eV in r²SCAN, on three oxides and TiCoSb, whose gaps reach 2.2 eV, it fell short of all 14 measured coefficients, typically by a third."}, "notes": ["BoltzTraP2 interpolated the bands from 588 k-points that symmetry leaves distinct, and misses further points near the edges by about 2 meV.", "Each mass is that of one parabolic band with as many holes and the same conductivity or Seebeck coefficient.", "While one sign of carrier conducts, the coefficient depends on how the relaxation time changes with energy, and not on its length. The second set of values has scattering in proportion to the density of states, which in doped crystals missed measurements by more, nearly always falling short, and sometimes had the wrong sign.", "Doping only moves the Fermi level in the static crystal's bands, which is crude at 10²¹ per cm³. Phonon drag and polarons are left out, and whether the crystal can be so doped or so heated isn't calculated.", "The remaining notes are on the crystal's structure and ground state.", "The gap in r²SCAN+rVV10 is typically 20 to 30% too narrow, by our tests."], "caution": "Some of these results are doubtful; see the notes after them.", "values": {"net_doping_per_cm3": [1e+18, 1e+19, 1e+20, 1e+21], "seebeck_coefficient_microvolt_per_K": {"300 K": [556, 359, 172, 41], "600 K": [648, 450, 256, 98], "900 K": [714, 516, 321, 151]}, "seebeck_coefficient_with_scattering_by_density_of_states_microvolt_per_K": {"300 K": [503, 306, 118, -8], "600 K": [583, 385, 190, 24], "900 K": [638, 440, 244, 65]}, "seebeck_coefficient_by_axis_microvolt_per_K": {"best conducting": {"300 K": [559, 362, 174, 33], "600 K": [642, 444, 249, 77], "900 K": [695, 496, 300, 119]}, "second": {"300 K": [540, 343, 158, 65], "600 K": [659, 462, 274, 157], "900 K": [764, 567, 374, 219]}, "third": {"300 K": [552, 354, 165, 147], "600 K": [739, 542, 358, 234], "900 K": [855, 658, 463, 280]}}, "conductivity_over_relaxation_time_1e18_per_ohm_m_s": {"300 K": [0.039, 0.39, 3.8, 23], "600 K": [0.03, 0.3, 2.9, 20], "900 K": [0.022, 0.22, 2.2, 17]}, "conductivity_over_relaxation_time_by_axis_1e18_per_ohm_m_s": {"best conducting": {"300 K": [0.1, 0.99, 9.7, 60], "600 K": [0.077, 0.77, 7.3, 47], "900 K": [0.054, 0.54, 5.2, 37]}, "second": {"300 K": [0.015, 0.15, 1.3, 7.2], "600 K": [0.011, 0.11, 1.0, 7.9], "900 K": [0.0092, 0.092, 0.9, 8.3]}, "third": {"300 K": [0.0031, 0.031, 0.29, 2.5], "600 K": [0.003, 0.03, 0.3, 3.8], "900 K": [0.004, 0.04, 0.41, 4.8]}}, "undoped_seebeck_coefficient_microvolt_per_K": {"900 K": -456}, "undoped_seebeck_coefficient_with_scattering_by_density_of_states_microvolt_per_K": {"900 K": -585}, "undoped_seebeck_coefficient_by_axis_microvolt_per_K": {"best conducting": {"900 K": -114}, "second": {"900 K": -1026}, "third": {"900 K": -362}}, "undoped_conductivity_over_relaxation_time_1e18_per_ohm_m_s": {"900 K": 0.0003}, "undoped_conductivity_over_relaxation_time_by_axis_1e18_per_ohm_m_s": {"best conducting": {"900 K": 0.00049}, "second": {"900 K": 0.00031}, "third": {"900 K": 0.00011}}, "undoped_carriers_of_each_sign_per_cm3": {"900 K": 4100000000000000.0}, "fermi_level_below_the_valence_band_top_eV": {"300 K": [-0.11, -0.04, 0.03, 0.17], "600 K": [-0.27, -0.15, -0.03, 0.14], "900 K": [-0.47, -0.29, -0.11, 0.1]}, "conductivity_mass_in_electron_masses": {"300 K": [0.72, 0.72, 0.74, 1.2], "600 K": [0.93, 0.94, 0.98, 1.4], "900 K": [1.3, 1.3, 1.3, 1.7]}, "seebeck_mass_in_electron_masses": {"300 K": [1.6, 1.6, 1.6, 1.4], "600 K": [1.7, 1.7, 1.7, 1.7], "900 K": [1.8, 1.8, 1.9, 2.1]}, "highest_power_factor_over_relaxation_time_1e10_W_per_m_K2_s": {"300 K": 11, "600 K": 23, "900 K": 38}, "doping_at_that_power_factor_per_cm3": {"300 K": 1e+20, "600 K": 3e+20, "900 K": 1e+21}, "seebeck_coefficient_at_that_power_factor_microvolt_per_K": {"300 K": 147, "600 K": 168, "900 K": 151}, "gap_of_these_bands_eV": 1.75}, "structure": {"cell": {"a": 6.049, "b": 3.703, "c": 6.408, "beta": 89.96}, "sites": [["Sn", "1a", 0, 0, 0], ["Sn", "1b", 0.003, 0.5, 0.4965], ["Se", "1a", 0.7362, 0, 0.664], ["S", "1a", 0.2435, 0, 0.3305], ["S", "1b", 0.2413, 0.5, 0.8322], ["S", "1b", 0.7616, 0.5, 0.1664]], "relaxed_in": "r²SCAN+rVV10", "starting_structure": "a calculated one from the Open Quantum Materials Database"}, "ground_state": {"method": "r²SCAN+rVV10", "program": "dft", "energy_above_hull_meV_per_atom": 6, "magnetic_order": "none"}, "notes_on_the_results": {"notes": ["The bands are r²SCAN's, corrected by a fit to HSE06's own levels at 61 k-points. Near the edges the fit misses a point that is left out of it by about 6 meV, on average.", "The bands have a gap of 1.75 eV, against a gap of 1.33 eV in r²SCAN with spin–orbit coupling.", "Within 0.3 eV of their top, the valence bands have maxima at the zone-boundary point k = (0, 0, 0.5) (one valley) and at a point near k = (0.05, 0.17, 0.17) (4 valleys, in one spin–orbit branch, 0.23 eV lower). Here k is in the reciprocal axes of the conventional cell. Valleys with a barrier of under 15 meV between them count as one. Where the coupling parts the spins, a valley that is named for a point may lie beside it.", "The undoped values hang on the gap, and the coefficient above all on the assumption that electrons and holes have the same relaxation time. At 900 K they hold only for a perfect crystal, since a real one's defects can outnumber so few carriers. At 900 K the coefficient can be tens of μV/K off, since the sums count no state over 18 kT from the Fermi level. At 300 and 600 K the gap is too wide for the sums to give them.", "The values without an axis are for grains of all orientations side by side. In so low a symmetry the axes are the conductivity's principal ones, which are found anew at each doping and temperature. It can conduct under 5% as well along the third as it does at best, so the coefficient there is of little use.", "The highest power factor is sought among the dopings of 10¹⁷ to 10²¹ per cm³ that give the coefficient the carriers' own sign, and leave the Fermi level within 0.5 eV of the gap. At 900 K it is still rising at one of those limits."]}, "run_times": {"this_property": ["r²SCAN single point, 2 runs (6 atoms): 8 s (60 k-points) and 14 s (240 k-points) on 4 vCPUs (AMD EPYC).", "r²SCAN single point with band energies, 3 runs (6 atoms, 60 k-points): from 13 s (bands at 45 k-points) to 19 s (bands at 139 k-points) on 4 vCPUs (AMD EPYC), summing to 46 s.", "r²SCAN+SOC single point with band energies, 6 runs (6 atoms, 60 k-points): from 16 s (bands at 150 k-points) to 29 s (bands at 130 k-points) on 16 vCPUs, summing to 2.2 min.", "r²SCAN+SOC single point with band energies, 2 runs (6 atoms, 60 k-points): 12 s (bands at 3 k-points) and 14 s (bands at 18 k-points) on 4 vCPUs (AMD EPYC).", "Gaussian-process model of a hybrid's correction to the bands, 3 runs: 4 to 6 s each on 4 vCPUs (AMD EPYC), summing to 15 s.", "HSE06+SOC single point with band energies, 2 runs (6 atoms, 48 k-points, light settings): 1.8 min (bands at 19 k-points) and 2.7 min (bands at 24 k-points) on 16 vCPUs (Intel Xeon).", "BoltzTraP2, band interpolation and Boltzmann transport (6 atoms, 18 bands, 588 irreducible k-points): 11 s on 4 vCPUs (AMD EPYC).", "BoltzTraP2, band interpolation and search for valleys (6 atoms, 18 bands, 588 irreducible k-points): 6 s on 4 vCPUs (AMD EPYC).", "Together these used 1.9 vCPU-hours."]}}